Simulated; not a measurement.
{"formula": "AuZn", "space_group": "Pm-3m", "property": "Bader charges", "method": {"name": "r²SCAN, with Bader's analysis of the density", "program": "our DFT code", "known_error": "In our tests on over 100 crystals, our DFT code's and VASP's mean charges of an element differed by 0.01 e in the median, and by about 0.3 e at most, in perchlorates, where our DFT code's match a calculation with all the electrons."}, "notes": ["A Bader charge is not an oxidation state: in a salt it's usually smaller, and in an alloy it also counts how the atoms share the space.", "Our own script averages the atoms' charges, and gives any maximum of the density on a bond between two like atoms of a non-metal or metalloid to those atoms.", "Electrons between the atoms, as in an electride, count as an atom's unless the density has a maximum there.", "The values leave out spin–orbit coupling.", "The remaining notes are on the crystal's structure and ground state.", "A real form can lie above another if it is made at high pressure or temperature. DFT can also misrank two forms, as r²SCAN puts rutile above anatase, and hcp Co above bcc."], "structure": {"cell": {"a": 3.148}, "sites": [["Au", "1a", 0, 0, 0], ["Zn", "1b", 0.5, 0.5, 0.5]], "relaxed_in": "r²SCAN", "starting_structure": "a measured one from the Crystallography Open Database"}, "values": {"mean_charges_e": {"Au": -0.63, "Zn": 0.63}, "mean_basin_volumes_Å3": {"Au": 19.9, "Zn": 11.3}}, "ground_state": {"method": "r²SCAN", "program": "our DFT code", "energy_above_hull_meV_per_atom": 10, "magnetic_order": "none"}, "notes_on_the_results": {"notes": ["The remaining notes are on the crystal's structure and ground state.", "The crystal lies 10 meV per atom above another structure of this formula, one built by analogy with a form of AuBe, in space group P2_13."]}, "run_times": {"this_property": ["Our DFT code, r²SCAN single point with Bader charges (2 atoms, 6,912 k-points): 6 s on 4 vCPUs (AMD EPYC)."]}}